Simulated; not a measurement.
{"formula": "Ir2HfAl", "space_group": "I4/mmm", "property": "phonon-limited electrical resistivity", "method": {"name": "Harmonic phonons and their coupling to the electrons by linear response in r²SCAN, without spin–orbit coupling, and then the Boltzmann equation, whose result our own script scales to the converged plasma energy", "program": "dft", "known_error": "In our tests it gave 0.35 to 1.6 times the measured resistivities of 37 compounds, and typically 0.85 times."}, "notes": ["The mesh of phonons stands for a supercell 13 Å wide. The electrons' smearing of 0.4 eV, with which the phonons were calculated, can hide a weak charge-density wave. For the sums over the Fermi surface, the phonons and their coupling were interpolated onto a much denser mesh.", "The resistivity that is given without an axis is the inverse of the conductivity's mean over directions, the mean free path is a mean too, and the plasma energy a root mean square.", "Spin–orbit coupling is left out, which may matter with Ir.", "In our tests on 20 superconductors, λ in r²SCAN was typically 1.5 times the value inferred from experiment."], "caution": "Some of these results are doubtful; see the notes after them.", "structure": {"cell": {"a": 4.226, "c": 6.963}, "sites": [["Ir", "4d", 0, 0.5, 0.25], ["Hf", "2a", 0, 0, 0], ["Al", "2b", 0, 0, 0.5]], "relaxed_in": "r²SCAN", "starting_structure": "a calculated one from the Open Quantum Materials Database"}, "values": {"resistivity_300K_microohm_cm": 12, "resistivity_by_axis_300K_microohm_cm": {"a": 140, "c": 4.1}, "resistivity_rise_300K_percent_per_K": 0.35, "resistivity_77K_microohm_cm": 2.3, "resistivity_of_8nm_wire_along_best_of_three_axes_300K_microohm_cm": 6.6, "current_weighted_mean_free_path_300K_nm": 16, "drude_lifetime_300K_fs": 15, "electronic_thermal_conductivity_by_wiedemann_franz_300K_W_per_m_K": 63, "plasma_energy_eV": 5.3, "plasma_energy_by_axis_eV": {"a": 1.3, "c": 9.0}, "root_mean_square_fermi_speed_1e6_m_per_s": 0.97, "states_of_both_spins_at_fermi_level_per_eV_per_atom": 0.18, "electron_phonon_coupling_lambda": 0.24, "transport_electron_phonon_coupling": 0.31, "phonon_energy_below_which_half_of_the_transport_coupling_lies_meV": 9.2, "phonon_energy_below_which_half_of_the_resistivity_at_77K_lies_meV": 8.1}, "ground_state": {"method": "r²SCAN", "program": "dft", "energy_above_hull_meV_per_atom": 0, "magnetic_order": "none"}, "notes_on_the_results": {"notes": ["In μΩ cm, the resistivity is 1207 times the transport coupling, λ_tr, over the square of the plasma energy in eV, times 0.97 for how fully 300 K excites the phonons, and times 0.90 for the rest: the current favours the states that scatter least, and the bands change within kT of the Fermi level. The rise with temperature and the value at 77 K are by Ziman's formula, which at 77 K lay 10 to 80% above the full Boltzmann equation in our tests.", "The wire is a square one along c, the best of three directions at right angles, whose walls scatter every electron diffusely. Wires in other directions may differ: in our two tests on cubic metals, they gave up to 7% more in NiAl, and about twice as much in ReO₃.", "The mean free path isn't scaled to the converged plasma energy, and its convergence with the mesh for the Fermi surface wasn't checked. With an eighth of the points on the mesh for the Fermi surface, the resistivity comes out 3% lower, and changes by up to 3% along single directions, and the wire's differs by 2%. The full mesh's density of states is within 3% of the converged one. The phonons' own mesh wasn't refined. The phonons were calculated directly at none of the wavevectors that would double the primitive cell, so an instability there could be missed."]}, "run_times": {"this_property": ["r²SCAN single point (4 atoms, 144 k-points): 5 s on 4 vCPUs (Intel Xeon).", "r²SCAN relaxation (4 atoms, 600 k-points, 3 steps): 9 s on 4 vCPUs (Intel Xeon).", "r²SCAN relaxation (4 atoms, 3,456 k-points, 2 steps): 13 s on 16 vCPUs (Intel Xeon).", "r²SCAN DFPT electron–phonon coupling with its ground state, Boltzmann resistivity and Eliashberg equations (4 atoms, 9×9×9 k-mesh, 3×3×3 q-mesh, 20×20×20 fine k- and q-mesh): 24 min on 16 vCPUs (Intel Xeon).", "Together these used 6.4 vCPU-hours."]}}